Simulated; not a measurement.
{"formula": "RbNa2BO3", "space_group": "Pmmn", "property": "point defect", "of": {"defect": "interstitial H"}, "method": {"name": "r²SCAN supercell at one k-point, searched from several starting structures in PBEsol, corrected for its size, and set against HSE06's band edges", "program": "VASP 6.6.1, with our DFT code for the band edges and the permittivity, and pydefect 0.10.1 for the correction"}, "notes": ["Charges from +1 to −1 were calculated, in a supercell of 56 atoms whose images lie 10.0 Å apart. There, at one mean-value k-point, away from Γ, VASP relaxed eleven defect structures with PBEsol, and then, with r²SCAN, the best at each charge that the defect held. A relaxation stops, often at its first step in the second functional, once it is predicted to gain under 4 meV more in the first or 8 meV in the second, and that gain is counted. One that runs out of steps may have up to 50 meV left. The size correction (after Kumagai and Oba) uses a static permittivity of 6.0 to 7.1 by axis.", "The remaining notes are on the crystal's structure and ground state.", "The gap in r²SCAN is typically 20 to 30% too narrow, by our tests."], "caution": "Some of these results are doubtful; see the notes after them.", "structure": {"origin_choice": 2, "cell": {"a": 5.668, "b": 6.084, "c": 5.526}, "sites": [["Rb", "2a", 0.25, 0.25, 0.1104], ["Na", "4e", 0.25, 0.5187, 0.6343], ["B", "2b", 0.25, 0.75, 0.2133], ["O", "2b", 0.25, 0.75, 0.9639], ["O", "4f", 0.5398, 0.25, 0.655]], "relaxed_in": "r²SCAN", "starting_structure": "a measured one from the Crystallography Open Database"}, "values": {"host_band_gap_eV": 4.85, "stable_charges": [1, 0, -1], "transition_levels": [{"charges": "+1/0", "above_valence_band_eV": 2.9, "below_conduction_band_eV": 1.95, "kind": "electron localised at the defect"}, {"charges": "0/-1", "above_valence_band_eV": null, "below_conduction_band_eV": null}], "formation_energy_with_fermi_level_at_valence_band_top_eV": {"+1": -0.63, "0": 2.27, "-1": 5.7}, "formation_energy_with_fermi_level_in_mid_gap_eV": 1.79, "growth_for_these_energies": {"favours_the_defect": "most", "chemical_potentials_from_elements_at_0_K_eV": {"H": -0.71}, "in_equilibrium_with": ["H₂ gas at 1000 K and 1 bar"]}, "unpaired_electrons": {"+1": 0, "0": 1, "-1": 0}, "capture_of_a_carrier": {"charge_before": 0, "captures": "hole", "zero_phonon_line_eV": 2.9, "relaxation_energy_eV": 3.06, "mean_phonon_energy_meV": 145, "huang_rhys_factor": null, "classical_barrier_to_nonradiative_capture_eV": 0.0, "emission_peak_if_radiative_eV": null, "emission_width_at_300_K_eV": null}}, "ground_state": {"method": "r²SCAN", "program": "our DFT code", "energy_above_hull_meV_per_atom": 0, "magnetic_order": "none"}, "notes_on_the_results": {"notes": ["Aligned by the mean electrostatic potential, HSE06's valence-band top lies 0.83 eV below r²SCAN's, and its conduction-band bottom 0.16 eV above r²SCAN's, whose gap is 3.86 eV with the supercell's settings. Unless it is said below, a deep level stays put while those edges move, so its depth changes by that edge's shift.", "At the level (+1/0) the electron is localised in an antibonding orbital around one O (one with 1 B, 1 H, 2 Na and 4 Rb neighbours). Its energy is taken from the orbital that it fills, in the distorted cell with that orbital empty, since r²SCAN would spread it out, and moves with the conduction-band bottom from r²SCAN to HSE06. The level (0/−1) isn't settled, since if the localised electron comes out too deep, it comes out too near the conduction band. The crossing (+1/−1) doesn't depend on that, and lies 3.17 eV above the valence-band top.", "At a charge of +1, it has 1 O at 0.97 Å. At a charge of −1, it has 1 B at 1.30 Å and 1 Na at 2.02 Å. At a charge of 0 the defect has the localised electron. 38% of its orbital is on one O, with 29% on one H and 15% in all on two Rb nearby. The O's bond to H, of 0.97 Å, lengthens by 0.45 Å, its bond to B, of 1.49 Å, shortens by 0.06 Å, its 2 bonds to Na, of 2.44 to 2.58 Å, change by between −0.12 and +0.06 Å, and its 4 bonds to Rb, of 2.87 to 3.36 Å, change by between −0.05 and +0.07 Å.", "At a charge of 0 the defect can capture a hole from the valence-band top, which frees 2.90 eV. The atoms then move, by 3.6 amu^½ Å in mass-weighted distance, and give 3.06 eV to phonons, which is more than that, so it gives off no light. Of that relaxation, 0.46 eV is the correction for the cell's size, mostly for the ions' polarisation beyond it. The motion and its forces are only those within the cell. By the forces that set off that motion, the phonons' mean energy is 145 meV, and so the Huang–Rhys factor is 21. The two states' parabolas cross 0.00 eV up, which is the classical barrier to capture without light. Any error in HSE06's gap passes into these energies. Stiff modes rule the phonons' mean energy, and far softer ones the atoms' motion, so that Huang–Rhys factor can't be trusted. The hole is taken from its band's edge, though by this method it first traps itself in this crystal, by 0.66 eV, which would lower the zero-phonon line by as much. In our tests in GaN, this method's emission peaks were 0.15 to 0.9 eV too low.", "These numbers aren't settled, and are only for information. Counted from the valence-band top, the runs put the level (0/−1) at 3.43 eV.", "H₂ is taken as no richer than at 1000 K and 1 bar, and all else is at 0 K. Steam and hydrogen's other gaseous compounds are counted only as solids at 0 K, so in a crystal that hydrogen reduces easily the true formation energy is higher. With the Fermi level less than 0.63 eV above the valence-band top its energy is below zero, so it would form until it had pushed the Fermi level back.", "The charge 0 is stable by only 0.26 eV, which is within this method's error, so it may not be stable at all. Only its likeliest places were calculated, so a lower one may have been missed. Only the nearest neighbours are listed, so longer bonds may be left out. HSE06 often makes so wide a gap too narrow, by a few tenths of an eV or, in the widest, by over 2 eV, so levels may lie further from one edge or both than is given, and one just inside the true gap may be missed. The edges' error also passes into the formation energies of charged states, and of those with a shallow or localised carrier."], "on_the_method": {"known_error": "This sort of defect wasn't checked systematically, but donors' levels deeper than 0.1 eV were 0.4 eV from measured ones on average, and anion vacancies' 0.6 eV; formation energies were 0.5 eV off for Schottky and Frenkel pairs, nearly all in halides, and a like calculation of neutral oxygen vacancies was 0.8 eV off."}}, "run_times": {"this_property": ["Our DFT code, r²SCAN single point (14 atoms, 54 k-points): 8 s on 4 vCPUs (AMD EPYC).", "Our DFT code, HSE06 single point (14 atoms, 36 k-points): 22 s on 16 vCPUs (AMD EPYC).", "Our DFT code, r²SCAN single point with band energies (14 atoms, 108 k-points, bands at 4 k-points): 9 s on 4 vCPUs (AMD EPYC).", "Our DFT code, r²SCAN DFPT Γ-point phonons, permittivity and Born charges with their ground state (14 atoms, 54 k-points, further k-points of its own for the field's response): 25 s on 16 vCPUs (AMD EPYC).", "pydefect, finite-size charge corrections, 17 runs: 2 to 3 s each on 4 vCPUs (AMD EPYC), summing to 37 s.", "Its runs, timed or not, include those on the perfect crystal, and any on an element, but not those behind its hull of competing phases."]}}